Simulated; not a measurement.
{"formula": "Rh2VSn", "space_group": "I4/mmm", "property": "relaxed structure and ground state", "method": {"name": "r²SCAN+D4", "program": "dft", "in_general": "The crystal is relaxed with density functional theory in a plane-wave PAW code, using r²SCAN+D4, with spin. That is r²SCAN, a meta-GGA functional, with the D4 correction for dispersion forces. DFT starts from a learned potential's guess (PET-MAD or PET-OMat) where that lies near the starting structure, and from the starting structure too where the guess goes far. A few collinear magnetic orders are tried wherever a moment survives, and the relaxation keeps the starting symmetry unless such an order lowers it. All this is at 0 K, for perfectly ordered crystals, without zero-point energy, spin–orbit coupling or a Hubbard U. D4 adds an attraction between pairs of atoms, whose strength goes by their elements, their numbers of neighbours and their estimated charges, and a term for triples. For many elements the pairs' strength can change abruptly with the number of neighbours, which put steps of up to 40 meV per atom in the energies of their measured crystals as we scaled the cells. Such steps turned up with Be, Na, Mg, K, Ca, Cr, Mn, Fe, Co, Ni, Rb, Sr, Tc, Ru, Pd, In, Sn, Cs, Ba, Eu, Re, Os, Tl and Pb, though seldom with some of them. Smaller ones, of up to about 7 meV per atom, also turned up with some of the other elements, most often Mo and W.", "caveats": ["Grey tin, the reference for Sn, really lies about 0.02 eV per atom below white tin, the metal (Mehl et al., arXiv:2010.07168), and r²SCAN makes that 0.13. So a metal's formation energy can be about 0.1 eV too high for each Sn atom, as our fit to measured intermetallics also finds, with a wide scatter. That changes its energy above competing phases only as far as elemental Sn is one of those competing phases.", "In our tests, without D4, r²SCAN made most magnetic metals' net moments too large, a few by over half. A weak moment can be several times too large, and even a large one may not be real."]}, "notes": ["Grey tin, the reference for Sn, really lies about 0.02 eV per atom below white tin, the metal (Mehl et al., arXiv:2010.07168), and r²SCAN makes that 0.13. So a metal's formation energy can be about 0.1 eV too high for each Sn atom, as our fit to measured intermetallics also finds, with a wide scatter. That changes its energy above competing phases only as far as elemental Sn is one of those competing phases.", "In our tests, without D4, r²SCAN made most magnetic metals' net moments too large, a few by over half. A weak moment can be several times too large, and even a large one may not be real.", "The dispersion term of r²SCAN+D4 can change abruptly with an atom's number of neighbours. As we scaled measured crystals' cells, this put steps of up to 7 meV per atom in the energies of some with Sn. We didn't check this crystal or its elements' references for such a step. One could make its cell and energy wrong."], "values": {"volume_Å3_per_atom": 15.08, "density_g_per_cm3": 10.33, "formation_energy_eV_per_atom": -0.502, "band_gap_eV": 0.0, "magnetic_order": "antiferromagnetic", "net_spin_moment_μB_per_formula_unit": 0.0, "largest_atomic_spin_moment_μB": 1.77}, "structure": {"cell": {"a": 4.103, "c": 7.167}, "sites": [["Rh", "4d", 0, 0.5, 0.25], ["V", "2a", 0, 0, 0], ["Sn", "2b", 0, 0, 0.5]], "relaxed_in": "r²SCAN+D4", "starting_structure": "a measured one from the Crystallography Open Database", "before_relaxation": {"space_group": "I4/mmm", "cell": {"a": 4.062, "c": 7.291}, "sites": [["Rh", "4d", 0, 0.5, 0.25], ["V", "2a", 0, 0, 0], ["Sn", "2b", 0, 0, 0.5]]}}, "measured": ["Measured at an unlisted temperature: a = 4.062 Å and c = 7.291 Å (Suits, Solid State Communications 18, 423, 1976; COD 1522974). The relaxed volume is 0.3% larger."], "notes_on_the_results": {"notes": ["Relaxed Rh₂VSn: space group I4/mmm, 4 atoms in the primitive cell, 15.08 Å³ per atom, 10.33 g/cm³", "Neighbours: Rh has 4 V at 2.72 Å, 4 Sn at 2.72 Å and 4 Rh at 2.90 Å [cuboctahedron]. V has 8 Rh at 2.72 Å and 4 Sn at 2.90 Å [cuboctahedron]. Sn has 8 Rh at 2.72 Å and 4 V at 2.90 Å [cuboctahedron].", "Formation energy: −0.502 eV per atom, from fcc Rh (space group Fm-3m), bcc V (space group Im-3m) and grey Sn (space group Fd-3m).", "Magnetism: antiferromagnetic, with no net moment. Spins are opposed in all of the V–V pairs at 4.10 Å and in half at 4.61 Å. The spins form (111) layers 1.3 Å apart, two up and two down. The moments within atomic spheres, whose radii are about 0.4 of each atom's shortest bond and so grow with it, are V ±1.77 μB.", "This is the lowest state found from nine collinear starts. On the structure relaxed from parallel spins, rougher runs with fewer k-points give the states these energies in meV per V, by the share of V–V pairs that are opposed: this order (all at 4.09 Å, half at 4.62 Å and all at 7.20 Å), −1.4; parallel, 0; none at 4.09 Å, half at 4.62 Å and all at 7.20 Å, +1.5; none at 4.09 Å, all at 4.62 Å and none at 7.20 Å, +5.3. With each relaxed and with the full k-points, this state lies 4.6 meV per V below parallel spins. The list leaves out further states, from +5.6 up.", "Band gap (r²SCAN+D4): none, so it is a metal. The density of states at the Fermi level, averaged over about 0.1 eV, is 0.38 per eV per atom."]}, "run_times": {"this_calculation": ["r²SCAN+D4 single point, 9 runs: from 5 s (4 atoms, 600 k-points, spin-polarised, light settings) to 24 s (16 atoms, 144 k-points, spin-polarised, light settings) on 4 vCPUs, summing to 1.7 min.", "r²SCAN+D4 single point, 5 runs (spin-polarised): from 14 s (16 atoms, 144 k-points, light settings) to 56 s (16 atoms, 256 k-points, light settings) on 16 vCPUs, summing to 2.8 min.", "r²SCAN+D4 relaxation (4 atoms, 600 k-points, spin-polarised, 5 steps): 15 s on 4 vCPUs (Intel Xeon).", "r²SCAN+D4 relaxation, 4 runs (spin-polarised): from 18 s (8 atoms, 1,728 k-points, 4 steps) to 33 s (8 atoms, 375 k-points, 4 steps) on 16 vCPUs, summing to 1.7 min.", "r²SCAN+D4 single point (8 atoms, 300 k-points, spin-polarised, light settings): 12 s on 4 vCPUs (AMD EPYC).", "r²SCAN+D4 single point with band energies (16 atoms, 864 k-points, bands at 99 k-points, spin-polarised): 39 s on 16 vCPUs (AMD EPYC).", "Together these used 91 vCPU-minutes."]}}